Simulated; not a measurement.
{"formula": "ScRh3Si7", "space_group": "R-3c", "property": "Bader charges", "method": {"name": "r²SCAN, with Bader's analysis of the density", "program": "our DFT code", "known_error": "In our tests on over 100 crystals, our DFT code's and VASP's mean charges of an element differed by 0.01 e in the median, and by about 0.3 e at most, in perchlorates, where our DFT code's match a calculation with all the electrons."}, "notes": ["Sites are numbered by element in the order of the structure's list, and are given only where an element's atoms differ by 0.05 e or more.", "A Bader charge is not an oxidation state: in a salt it's usually smaller, and in an alloy it also counts how the atoms share the space.", "Our own script averages the atoms' charges, and gives any maximum of the density on a bond between two like atoms of a non-metal or metalloid to those atoms.", "Electrons between the atoms, as in an electride, count as an atom's unless the density has a maximum there."], "structure": {"cell": {"a": 7.528, "c": 19.627}, "sites": [["Sc", "6b", 0, 0, 0], ["Rh", "18e", 0.3227, 0, 0.25], ["Si", "6a", 0, 0, 0.25], ["Si", "36f", 0.0115, 0.2016, 0.1366]], "relaxed_in": "r²SCAN", "starting_structure": "a measured one from the Crystallography Open Database"}, "values": {"mean_charges_e": {"Sc": 1.68, "Rh": -1.37, "Si": 0.35}, "charges_of_unlike_sites_e": {"Si1": 0.55, "Si2": 0.32}, "mean_basin_volumes_Å3": {"Sc": 10.9, "Rh": 19.0, "Si": 13.2}}, "ground_state": {"method": "r²SCAN", "program": "our DFT code", "energy_above_hull_meV_per_atom": 2, "magnetic_order": "none"}, "run_times": {"this_property": ["Our DFT code, r²SCAN single point with Bader charges (22 atoms, 7×7×7 k-mesh): 23 s on 16 vCPUs (AMD EPYC)."]}}